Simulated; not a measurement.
{"formula": "C14H8N6O2", "space_group": "P2_1/c", "property": "band gap", "method": {"name": "HSE06, without phonons or spin–orbit coupling, but for the values that name the coupling", "program": "dft", "known_error": ""}, "notes": ["HSE06's band edges were sought on its k-mesh, at points where the ground state's bands lie at or near their edges, and where its own levels pointed to a narrower gap. So a place that symmetry doesn't fix is usually taken from those bands, and is only rough.", "Coordinates of k are in the reciprocal axes of the conventional cell."], "structure": {"cell": {"a": 8.677, "b": 4.911, "c": 13.952, "beta": 99.92}, "sites": [["C", "4e", 0.0557, 0.0936, 0.4826], ["C", "4e", 0.0876, 0.08, 0.3872], ["C", "4e", 0.223, 0.0517, 0.0085], ["C", "4e", 0.2816, 0.6976, 0.671], ["C", "4e", 0.2967, 0.6486, 0.5763], ["C", "4e", 0.3768, 0.5748, 0.2017], ["C", "4e", 0.4455, 0.5022, 0.1246], ["H", "4e", 0.032, 0.5699, 0.8355], ["H", "4e", 0.2126, 0.5775, 0.7127], ["H", "4e", 0.391, 0.4755, 0.2715], ["H", "4e", 0.4726, 0.6544, 0.8871], ["O", "4e", 0.3974, 0.6675, 0.0474], ["N", "4e", 0.1229, 0.2195, 0.0435], ["N", "4e", 0.1831, 0.2431, 0.8565], ["N", "4e", 0.2538, 0.0546, 0.9174]], "relaxed_in": "r²SCAN+rVV10", "starting_structure": "a measured one from the Crystallography Open Database"}, "values": {"band_gap_eV": 2.49, "gap_type": "indirect", "valence_top_at": "near k = (0, 0.39, 0)", "conduction_bottom_at": "zone-boundary point k = (0.5, 0, 0)", "least_direct_gap_eV": 2.61, "least_direct_gap_at": "near k = (0, 0.39, 0)", "band_gap_with_spin_orbit_eV": 2.49}, "ground_state": {"method": "r²SCAN+rVV10", "program": "dft", "energy_above_hull_meV_per_atom": 385, "band_gap_eV": 1.82, "magnetic_order": "none"}, "notes_on_the_results": {"notes": ["Spin–orbit coupling doesn't change the gap in r²SCAN on this structure, and so is taken not to change HSE06's.", "The remaining notes are on the crystal's structure and ground state.", "Its volume ends 7% smaller than in the measured structure from which it began. The calculation leaves out thermal and zero-point expansion."]}, "run_times": {"this_property": ["HSE06 single point with band energies (60 atoms, 18 k-points, bands at 9 k-points): 47 s on 32 vCPUs (Intel Xeon).", "r²SCAN single point, 2 runs (60 atoms): 8 s (18 k-points) and 14 s (80 k-points) on 16 vCPUs.", "r²SCAN single point with band energies, 2 runs (60 atoms, 18 k-points): 23 s (bands at 39 k-points) and 27 s (bands at 56 k-points) on 16 vCPUs (Intel Xeon).", "r²SCAN+SOC single point with band energies (60 atoms, 18 k-points, with a search for the band edges over many further k-points): 32 s on 16 vCPUs (Intel Xeon).", "Together these used 53 vCPU-minutes.", "Of these, the runs added for a study of the band edges with spin–orbit coupling (methods run: r²SCAN, r²SCAN+SOC) used 28 vCPU-minutes.", "A calculation may also rest on runs that weren't added for it."]}}